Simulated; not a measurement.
{"formula": "LaMg2Ga", "space_group": "Cmcm", "property": "Bader charges", "method": {"name": "r²SCAN, with Bader's analysis of the density", "program": "our DFT code", "known_error": "In our tests on over 100 crystals, our DFT code's and VASP's mean charges of an element differed by 0.01 e in the median, and by about 0.3 e at most, in perchlorates, where our DFT code's match a calculation with all the electrons."}, "notes": ["A Bader charge is not an oxidation state: in a salt it's usually smaller, and in an alloy it also counts how the atoms share the space.", "Our own script averages the atoms' charges, and gives any maximum of the density on a bond between two like atoms of a non-metal or metalloid to those atoms.", "Electrons between the atoms, as in an electride, count as an atom's unless the density has a maximum there."], "caution": "Some of these results are doubtful; see the notes after them.", "values": {"mean_charges_e": {"La": 1.12, "Mg": null, "Ga": -2.89}, "mean_basin_volumes_Å3": {"La": 27.9, "Mg": 12.4, "Ga": 43.5}, "electrons_outside_the_atoms_per_formula_unit": null}, "structure": {"cell": {"a": 4.669, "b": 11.226, "c": 7.521}, "sites": [["La", "4c", 0, 0.0756, 0.25], ["Mg", "8f", 0, 0.3597, 0.0555], ["Ga", "4c", 0, 0.7898, 0.25]], "relaxed_in": "r²SCAN", "starting_structure": "a calculated one from the Alexandria database"}, "ground_state": {"method": "r²SCAN", "program": "our DFT code", "energy_above_hull_meV_per_atom": 48, "magnetic_order": "none"}, "notes_on_the_results": {"notes": ["The density has maxima away from the nuclei, whose 0.22 electrons per formula unit belong to no atom.", "Some are so faint that a small change of the density could remove them. Mg has +1.00 e with them and about +0.89 without, so its charge is not settled.", "The basins leave out 2% of the cell, where the density is under 0.001 electrons per bohr³ or belongs to no atom."]}, "run_times": {"this_property": ["Our DFT code, r²SCAN single point with Bader charges (8 atoms, 540 k-points): 29 s on 4 vCPUs (AMD EPYC)."]}}